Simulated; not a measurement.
{"formula": "TiFe4Ga", "space_group": "F-43m", "property": "magnetocrystalline anisotropy and orbital moments", "method": {"name": "r²SCAN with spin–orbit coupling, by second variation with a local stand-in for r²SCAN's exchange–correlation kernel in the spins' response", "program": "dft", "known_error": "We haven't tested its orbital moments against measurements."}, "notes": ["Orbital moments are means over a site's atoms, within atomic spheres, in second variation, and positive where parallel to the atom's spin.", "The finest k-mesh has 512 points, with 54 empty bands and a smearing of 0.1 eV.", "The remaining notes are on the crystal's structure and ground state.", "r²SCAN puts the magnetic metals Cr, Fe and Co too low in energy beside many of their compounds, so one that has been made can seem unstable, most of all where that element is among its competing phases.", "r²SCAN can give a metal moments that are too large, or that the real one lacks, and can choose the wrong order."], "values": {"anisotropy_constant_MJ_per_m3": null, "spin_magnetisation_T": 1.09, "orbital_moments_μB": {"spins along a": {"Ti": -0.022, "Fe": 0.039}}}, "structure": {"cell": {"a": 6.741}, "sites": [["Ti", "4a", 0, 0, 0], ["Fe", "16e", 0.6244, 0.6244, 0.6244], ["Ga", "4c", 0.25, 0.25, 0.25]], "relaxed_in": "r²SCAN", "starting_structure": "a calculated one from the Alexandria database"}, "ground_state": {"method": "r²SCAN", "program": "dft", "energy_above_hull_meV_per_atom": 76, "magnetic_order": "ferrimagnetic"}, "notes_on_the_results": {"notes": ["In the calculated order, spins are parallel out to 2.39 Å, and opposed in all of the Fe–Ti pairs at 2.80 Å. The real crystal's pattern can be another.", "Spin–orbit coupling is added to the collinear state by second variation. In r²SCAN the spin moments within atomic spheres are Ti −1.17, Fe 2.30, Ga −0.10 μB.", "The crystal and its order are cubic, so to second order in the coupling no direction is favoured. The fourth-order constant that is left isn't calculated. In a metal it is usually some hundredths of a MJ/m³, but can be much more where an atom has a large orbital moment."]}, "run_times": {"this_property": ["r²SCAN single point with force-theorem magnetic anisotropy (6 atoms, 8×8×8 k-mesh, spin-polarised): 37 s on 4 vCPUs (AMD EPYC)."]}}